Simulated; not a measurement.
{"reaction": "Li(OiPr) → Li(OH) + propene", "what": "Loss of an alkene from OiPr in isopropoxolithium, in the gas", "ligands": {"OiPr": "isopropoxo", "OH": "hydroxo"}, "about": "Each species is calculated as one uncharged molecule in vacuum, in its lowest form found, whatever its form in a real solid, liquid or vapour. Molecules are chosen to fill series, and some have never been made.", "series": ["Loss of an alkene from OiPr in M(OiPr), in the gas", "Loss of an alkene from X in LiX, in the gas"], "method": {"program": "The DFT code, in Gaussian basis sets, with all electrons and scalar relativity (X2C).", "structures": "Shapes, conformers and spins were searched with the learned potential OrbMol-v2. The lowest few of each spin were then relaxed in PBE0-D3(BJ), which also gave the harmonic vibrations. That used x2c-TZVPPall on C and H, and the energies' basis on other atoms.", "energies": "Single points on those structures, each with a search for lower electronic states, in x2c-TZVPPall (quadruple zeta from K on) with added diffuse functions, and with no counterpoise correction. Open shells are unrestricted, and so is a singlet where that lowers it. Each species has the spin that is lowest in ωB97M-V, which is the main method. ωB97M(2) is a double hybrid.", "CCSD(T)": "On restricted Hartree–Fock orbitals, in x2c-TZVPPall, plus MP2's change on going to x2c-QZVPPall with added diffuse functions. Hf to Hg instead have cc-pwCVTZ-PP and cc-pwCVQZ-PP, with core potentials. The valence is correlated, with any shells just under it, and the rest is frozen. It isn't extrapolated to a complete basis.", "thermal_terms": "An ideal gas at 1 bar, of rigid rotors with PBE0-D3(BJ)'s unscaled harmonic vibrations. The entropy of modes under about 100 cm⁻¹ is damped by Grimme's formula. Only one conformer counts, so entropies and free energies of floppy molecules are rough. All the methods share these terms, and the spin–orbit shift.", "charges_and_bond_orders": "Intrinsic charges and spin populations come from the DFT code's own form of intrinsic atomic orbitals, and bond orders are Wiberg–Mayer indices in similar orbitals.", "spin_orbit_coupling": "Only degenerate radicals' first-order lowering is counted, from their PBE0 orbitals, or for a free atom from the DFT code's built-in PBE atom."}, "check_against_measurements": "This kind of step is unchecked, as the check had no such case. On 16 measured enthalpies of reductive elimination (of H2, CH4, SiH4 or a halogen, mostly from groups 13 and 14), ωB97M-V is off by a mean of 11 kJ/mol (3.7%), and passes the marks that were set beforehand.", "check_of_the_search": "Of 139 random reactions that were searched again, with 2.5 times the effort and other random starts, 0 of 263 species and 2 of 32 saddles came out over 4 kJ/mol lower. The largest fall in a barrier was 41 kJ/mol (13%). The reaction enthalpies moved by a mean of 0.1 kJ/mol (0.04%). That leaves out 1 whose repeat hadn't ended.", "products_less_reactants": {"enthalpy_at_298_K_kJ_per_mol": {"ωB97M-V": 62.7, "PBE0-D3(BJ)": 73.9, "r²SCAN-D4": 69.7, "ωB97M(2)": 64.5, "CCSD(T)": 59.8}, "agreement": "The 5 values agree on its sign. They span 14 kJ/mol, or 23% of ωB97M-V's.", "its_parts_kJ_per_mol": {"ωB97M-V electronic energy": 71.6, "spin–orbit shift": 0.0, "PBE0-D3(BJ) zero-point energy": -13.6, "heating to 298 K": 4.7}, "PBE0-D3(BJ)_entropy_at_298_K_J_per_mol_K": 154, "ωB97M-V_Gibbs_energy_at_1_bar_kJ_per_mol": {"298 K": 17, "500 K": -16, "700 K": -48}, "D3(BJ)_dispersion's_part_of_PBE0's_value_kJ_per_mol": 6.2}, "barrier": {"path": "One step, in the reactant's spin, in which a hydrogen moves from the alkyl group's second carbon to the ligand's donor atom, whose bond to that group breaks. No other mechanism was searched, and one may be faster.", "search": "It's the lowest found in 16 tries with the learned potential OrbMol-v2, refined in PBE0-D3(BJ). It was followed downhill to both sides in PBE0-D3(BJ) too.", "check_against_measurements": "This kind of step is unchecked, as the check had no such case. A check on 9 measured activation energies (of β-hydride elimination from alkyls of B, Al and Ga, and of the decay of SiH4, Si2H6 and GeH4) missed its marks, as only 5 gave a saddle in PBE0. With ωB97M-V added for such saddles, 9 of the same cases give one, and ωB97M-V is off by a mean of 10 kJ/mol (6.3%), and most on Si2H6, whose saddle lies under its products. Its changes between like molecules are 83% off, and too few are clear for a verdict.", "from_the_separate_reactants_to_the_saddle_without_tunnelling": {"enthalpy_at_298_K_kJ_per_mol": {"ωB97M-V": 241.6, "PBE0-D3(BJ)": 235.0, "r²SCAN-D4": 234.0, "ωB97M(2)": 245.1, "CCSD(T)": 243.5}, "agreement": "The 5 values agree on its sign. They span 11 kJ/mol, or 5% of ωB97M-V's.", "its_parts_kJ_per_mol": {"ωB97M-V electronic energy": 261.1, "spin–orbit shift": 0.0, "PBE0-D3(BJ) zero-point energy": -19.2, "heating to 298 K": -0.3}, "PBE0-D3(BJ)_entropy_at_298_K_J_per_mol_K": 1, "ωB97M-V_Gibbs_energy_at_1_bar_kJ_per_mol": {"298 K": 241, "500 K": 241, "700 K": 241}, "D3(BJ)_dispersion's_part_of_PBE0's_value_kJ_per_mol": -2.2}, "saddle_in_PBE0-D3(BJ)": {"imaginary_wavenumber_cm⁻¹": 1262, "breaking": [{"bond": "C–H", "length_Å": 1.601, "order": 0.37}, {"bond": "O–C", "length_Å": 1.497, "order": 0.85}], "forming": [{"bond": "O–H", "length_Å": 1.12, "order": 0.48}], "moving_hydrogen's_intrinsic_charge_e": 0.32, "centre's_intrinsic_charge_e": 0.88, "atoms_Å": "Li 0.000 0.000 0.000; C -1.751 -0.516 -2.845; C -1.971 -0.040 -1.452; C -1.926 -1.130 -0.388; O -0.772 0.843 -1.295; H -1.688 -1.599 -2.961; H -2.426 -0.084 -3.582; H -0.592 0.463 -2.333; H -2.846 0.597 -1.290; H -2.826 -1.743 -0.414; H -1.864 -0.744 0.645; H -1.088 -1.819 -0.585"}}, "rates": {"method": "Transition-state theory for this one path, with no tunnelling or recrossing. It's capped where the step or its reverse would outrun the collisions of hard spheres 5 Å across. It's the forward rate alone, in the high-pressure limit, so a small molecule at a reactor's pressure can be far slower, and a surface far faster. The rates aren't checked against measurements, and an error of 10 kJ/mol changes one 8-fold at 300 °C. The methods share their entropies, whose error can be tenfold too, and isn't in the spread.", "200 °C": {"log10_of_the_rate_per_s": {"ωB97M-V": -13.6, "PBE0-D3(BJ)": -12.9, "r²SCAN-D4": -12.8, "ωB97M(2)": -14.0, "CCSD(T)": -13.8}, "spread_across_methods_in_powers_of_ten": 1.2, "in_ωB97M-V": {"set_by": "the saddle", "ΔH_kJ_per_mol": 242, "log10_of_the_prefactor_of_exp(−ΔH/RT)_per_s": 13.1}}, "300 °C": {"log10_of_the_rate_per_s": {"ωB97M-V": -8.9, "PBE0-D3(BJ)": -8.3, "r²SCAN-D4": -8.2, "ωB97M(2)": -9.2, "CCSD(T)": -9.1}, "spread_across_methods_in_powers_of_ten": 1.0, "in_ωB97M-V": {"set_by": "the saddle", "ΔH_kJ_per_mol": 242, "log10_of_the_prefactor_of_exp(−ΔH/RT)_per_s": 13.2}}, "400 °C": {"log10_of_the_rate_per_s": {"ωB97M-V": -5.5, "PBE0-D3(BJ)": -5.0, "r²SCAN-D4": -5.0, "ωB97M(2)": -5.8, "CCSD(T)": -5.7}, "spread_across_methods_in_powers_of_ten": 0.9, "in_ωB97M-V": {"set_by": "the saddle", "ΔH_kJ_per_mol": 242, "log10_of_the_prefactor_of_exp(−ΔH/RT)_per_s": 13.3}}}, "species": [{"species": "Li(OiPr)", "name": "isopropoxolithium", "formula": "C3H7LiO", "spin": "singlet", "starts_relaxed": {"by the learned potential": 24, "by DFT, until clearly higher": 1}, "in_PBE0-D3(BJ)": {"bonds_to_the_centre": [{"ligand": "OiPr", "count": 1, "distances_Å": {"Li–O": 1.584}, "bond_order": 0.26, "relaxed_force_constant_N_per_m": 258, "ligand's_intrinsic_charge_e": -0.93}], "centre's_charge_e": {"intrinsic": 0.93, "Bader": 0.91}, "dipole_moment_D": 5.45, "highest_filled_level_eV": -5.78, "orbital_gap_eV": 4.75, "zero_point_energy_kJ_per_mol": 256.9, "entropy_at_298_K_J_per_mol_K": 321, "strongest_harmonic_infrared_bands_[cm⁻¹,km/mol]": [[117, 73], [133, 78], [1283, 334], [2888, 102], [3107, 128]], "atoms_Å": "Li 0.000 0.000 0.000; C -1.912 -2.157 -2.429; C -2.161 -1.759 -0.977; C -2.271 -3.001 -0.098; O -1.182 -0.917 -0.521; H -2.708 -2.798 -2.819; H -1.848 -1.265 -3.056; H -0.964 -2.697 -2.507; H -3.145 -1.253 -0.946; H -3.077 -3.664 -0.425; H -2.461 -2.710 0.938; H -1.330 -3.558 -0.127"}}, {"species": "Li(OH)", "name": "hydroxolithium", "formula": "HLiO", "spin": "singlet", "starts_relaxed": {"by the learned potential": 8, "by DFT, until clearly higher": 3}, "in_PBE0-D3(BJ)": {"bonds_to_the_centre": [{"ligand": "OH", "count": 1, "distances_Å": {"Li–O": 1.579}, "bond_order": 0.28, "relaxed_force_constant_N_per_m": 267, "ligand's_intrinsic_charge_e": -0.94}], "centre's_charge_e": {"intrinsic": 0.94, "Bader": 0.91}, "dipole_moment_D": 4.5, "highest_filled_level_eV": -6.29, "orbital_gap_eV": 5.39, "zero_point_energy_kJ_per_mol": 33.9, "entropy_at_298_K_J_per_mol_K": 211, "strongest_harmonic_infrared_bands_[cm⁻¹,km/mol]": [[326, 271], [958, 176], [4064, 37]], "atoms_Å": "Li 0.000 0.000 0.000; O -0.217 1.065 -1.145; H -0.348 1.704 -1.832"}}, {"species": "propene", "name": "propene", "formula": "C3H6", "smiles": "C=CC", "spin": "singlet"}], "run_times": ["search over shapes, conformers and spins, with the learned potential OrbMol-v2, 3 runs (3 to 12 atoms): 13 to 24 s each on 4 vCPUs (AMD EPYC).", "PBE0-D3(BJ) relaxations and vibrations, in the DFT code, 3 runs (3 to 12 atoms): 12 to 70 s each on 4 vCPUs (AMD EPYC).", "single points in four functionals, with PBE0's charges and bond orders, in the DFT code, 4 runs (3 to 12 atoms): 19 to 109 s each on 4 vCPUs (AMD EPYC).", "CCSD(T) in a triple-zeta basis, and MP2 in a quadruple-zeta one, in the DFT code, 3 runs (9 to 12 atoms): 7 to 61 s each on 8 vCPUs (AMD EPYC).", "CCSD(T) in a triple-zeta basis, and MP2 in a quadruple-zeta one, in the DFT code (3 atoms): 8 s on 4 vCPUs (AMD EPYC).", "search for the saddle point, with the learned potential OrbMol-v2 (12 atoms): 72 s on 4 vCPUs (Intel Xeon).", "PBE0-D3(BJ) saddle search and vibrations, in the DFT code (12 atoms): 171 s on 4 vCPUs (AMD EPYC)."]}